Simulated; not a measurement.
{"formula": "Sc4TiTa3N8", "space_group": "R-3m", "property": "optical response and colour of a metal", "method": {"name": "r²SCAN", "program": "dft", "known_error": "In our tests on 21 metals, its reflectance near 633 nm missed the measured one by 4 percentage points in the median, but by 19 to 28 in copper, TiN and AuAl₂, and in an earlier test by 38 in VN."}, "notes": ["The spectrum is that of independent particles, without local fields or spin–orbit coupling. The free electrons' damping isn't calculated, but taken as 0.1 eV. The transitions between bands are smeared by 0.1 eV, and their lifetimes, which would smooth peaks and dips, are left out.", "A reflectance is a flat surface's at normal incidence, and the colour is that of its mirror reflection in daylight. They and ε are means over polarisations. The film is free-standing and has that mean ε, and the sunlight is AM1.5G. The sphere is far smaller than the wavelength, and a value for a range is a mean over photon energy.", "The lowest plasmon is taken as the first energy at which ε₁ rises through zero with an ε₂ under 2, or under 5 if that zero is sharp. The strongest peak of energy loss can lie far higher."], "structure": {"cell": {"a": 6.208, "c": 15.395}, "sites": [["Sc", "3a", 0, 0, 0], ["Sc", "9e", 0.5, 0, 0], ["Ti", "3b", 0, 0, 0.5], ["Ta", "9d", 0.5, 0, 0.5], ["N", "6c", 0, 0, 0.248], ["N", "18h", 0.1662, 0.8338, 0.5803]], "relaxed_in": "r²SCAN", "starting_structure": "a calculated one from the Alexandria database"}, "values": {"unscreened_plasma_energy_of_free_electrons_eV": 6.17, "least_unscreened_plasma_energy_over_polarisations_eV": 5.02, "polarisation_of_plasmon_and_onset": "across c", "lowest_plasmon_eV": 3.04, "interband_onset_eV": null, "width_of_clear_window_above_plasmon_eV": 0.0, "reflectance_percent": {"450 nm": 51, "550 nm": 77, "633 nm": 82, "650 nm": 83}, "permittivity_at_633_nm": {"ε1": -12, "ε2": 5.8}, "interband_ε2": {"0.5 eV": 48, "0.75 eV": 11, "1 eV": 5.9, "1.25 eV": 29, "1.5 eV": 15, "2 eV": 4.9, "3 eV": 1.9, "5 eV": 4.5}, "plasmonic_quality_−ε1/ε2_at_633_nm": 2.1, "colour_CIELAB": {"L*": 90, "a*": -4, "b*": 22, "C*": 22}, "sunlight_absorbed_by_an_opaque_piece_percent": 25, "daylight_through_a_10_nm_film_percent": 57, "width_of_hyperbolic_range_eV": 0.18, "absorption_of_a_small_sphere_in_water_um2_per_um3": {"400 to 700 nm": 52, "700 to 1350 nm": 2.5}, "mean_interband_ε2_from_800_to_2500_nm": 18}, "ground_state": {"method": "r²SCAN", "program": "dft", "energy_above_hull_meV_per_atom": 102, "magnetic_order": "none"}, "notes_on_the_results": {"notes": ["The free electrons' plasma energy is 6.17 eV (6.7 across c and 5.0 along c). The plasmon is given for light polarised across c, where the crystal conducts best. With the transitions between bands, the lowest plasmon lies at 3.04 eV, where that polarisation's ε₁ rises through zero and ε₂, with the free electrons' part, is 1.8. By axis, the lowest plasmons are: 3.04 eV across c and none under 8 eV (a zero at 0.91 eV is too damped) along c.", "Up to 8 eV, the mean ε₂ of the transitions between bands has a local peak of 29 at 1.3 eV. For light polarised across c, the ε₂ of the transitions between bands is already over 1 at 0.3 eV, the lowest energy that is looked at, so no onset is given. It is over 1 at the plasmon, so no clear window, in which it would stay under 1, opens there.", "At 633 nm, by axis, ε is −12 + 3.3i across c and −14 + 11i along c. Depending on the polarisation, it reflects 86% across c and 74% along c, a contrast of 12 points.", "Between 0.5 and 5 eV, a small sphere of it in water absorbs with its most prominent peak at 2.61 eV, where its cross-section for each volume is 116 μm² per μm³ and ε is −3.2 + 2.0i for the polarisation that absorbs most. The sphere's plasmon needs ε₁ near −3.5 and a small ε₂.", "From 0.96 eV to 1.14 eV the crystal is hyperbolic: ε₁ is negative for one polarisation and positive for another, and in both larger in size than ε₂. The loss matters least at 1.04 eV, where ε is −49 + 10i across c and 22 + 9.9i along c. Its lower end is set by the positive ε₁, and just beyond it ε is 5.4 + 5.7i along c. Its upper end is set by the positive ε₁, and just beyond it ε is 36 + 36i along c."]}, "run_times": {"this_property": ["r²SCAN single point with independent-particle optics (16 atoms, 7×7×7 k-mesh, 167 bands, k·p interpolation between the k-points): 2.2 min on 4 vCPUs (AMD EPYC)."]}}